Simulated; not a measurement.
{"formula": "Tl3Bi3ZrTe8", "space_group": "R-3m", "property": "relaxed structure and formation energy", "method": {"name": "r²SCAN+rVV10", "program": "dft"}, "notes": ["A learned potential took the relaxation's first steps, and DFT finished it. No distortion of lower symmetry was looked for, except any that an order of spins or orbitals brings, so the crystal may be unstable against one.", "The values with spin–orbit coupling rest on a further run, with no atom moved. All the others leave it out. In our tests on four compounds of Pb, formation energies lay 0.12 eV per atom below measured enthalpies on average without the coupling, and 0.03 below with it.", "The hull is built from a list of measured and predicted phases of these elements, in the same method. Most of those were relaxed by a learned potential and then loosely by DFT, which in a few left the potential's cell as it was.", "In our tests the cohesive energies of 22 transition metals missed by 0.4 eV per atom on average, and a compound carries its elements' errors in proportion.", "Without spin–orbit coupling, which lowers free atoms of Tl, Pb, Bi and Po, the cohesive energy is too high.", "A label such as Te1 counts that element's sites, in the structure's order.", "Our list of phases has no other structure of this formula, so none was compared.", "Its two gaps alone don't show whether spin–orbit coupling has inverted the bands.", "Without spin–orbit coupling, the gap in r²SCAN+rVV10 of a compound of Pb, Bi or Po can be far wider than the real one, as it is in PbTe and Bi₂Te₃.", "With spin–orbit coupling a gap in r²SCAN+rVV10 is usually too narrow, unless the bands are inverted, so it needn't be nearer the real one than the gap without."], "values": {"formation_energy_eV_per_atom": -0.458, "energy_above_hull_meV_per_atom": 29, "cohesive_energy_eV_per_atom": 3.17, "band_gap_eV": 0.83, "gap_is_direct": false, "least_direct_gap_eV": 1.05, "density_g_per_cm3": 7.27, "volume_Å3_per_atom": 35.8, "magnetic_order": "none", "formation_energy_with_spin_orbit_eV_per_atom": -0.387, "band_gap_with_spin_orbit_eV": 0.15, "least_direct_gap_with_spin_orbit_eV": 0.35, "dimensions_of_bonding": 3, "is_polar": false, "nearest_neighbours_Å": {"Zr–Te": 2.96, "Bi–Te": 3.13, "Tl–Te": 3.34}, "neighbours": {"Tl": "6 Te (2 at 3.34 and 4 at 3.36 Å) [TlTe₆ octahedron, angles 77 to 103°]", "Bi": "6 Te at 3.13 Å [BiTe₆ octahedron, angles 84 to 96°]", "Zr": "6 Te at 2.96 Å [ZrTe₆ octahedron]", "Te1": "3 Bi at 3.13 Å and 3 Tl at 3.34 Å", "Te2": "1 Zr at 2.96 Å, 2 Bi at 3.13 Å and 2 Tl at 3.36 Å"}, "lowest_mixture_of_other_formulas": [{"formula": "TlBiTe2", "space_group": "R-3m", "share_of_atoms": 0.8, "formation_energy_eV_per_atom": -0.345, "structure_is_from": "the Materials Project"}, {"formula": "ZrTe2", "space_group": "P-3m1", "share_of_atoms": 0.2, "formation_energy_eV_per_atom": -1.057, "structure_is_from": "the Materials Project"}], "energy_above_that_mixture_meV_per_atom": 29}, "structure": {"cell": {"a": 8.841, "c": 23.801}, "sites": [["Tl", "9d", 0.5, 0, 0.5], ["Bi", "9e", 0.5, 0, 0], ["Zr", "3a", 0, 0, 0], ["Te", "6c", 0, 0, 0.2574], ["Te", "18h", 0.1581, 0.8419, 0.0717]], "relaxed_in": "r²SCAN+rVV10", "before_relaxation": {"source": "a calculated one from the Alexandria database", "space_group": "R-3m", "cell": {"a": 8.938, "c": 24.356}, "sites": [["Tl", "9d", 0.5, 0, 0.5], ["Bi", "9e", 0.5, 0, 0], ["Zr", "3a", 0, 0, 0], ["Te", "6c", 0, 0, 0.2587], ["Te", "18h", 0.157, 0.843, 0.0701]]}}, "notes_on_the_results": {"notes": ["Through its 6 Te, Tl shares edges with 4 Tl, 4 Bi and 2 Zr, and corners with 6 Bi. Through its 6 Te, Bi shares edges with 4 Tl, 4 Bi and 2 Zr, and corners with 6 Tl. Through its 6 Te, Zr shares edges with 6 Tl and 6 Bi.", "The formation energy is relative to hcp Tl, rhombohedral Bi, ω-Zr (lower in r²SCAN+rVV10 than its usual form) and trigonal Te.", "No moments survive from a start with parallel spins.", "The band gap is indirect, from a point near k = (0.01, 0.26, 1.21) to Γ. The least direct gap lies at Γ. Here k is in the reciprocal axes of the conventional cell."], "on_the_method": {"known_error": "On compounds with a large volume per atom in our tests, it missed measured formation enthalpies by 0.06 eV per atom and volumes by 1.7% on average. Its competing phases and elements may have used any of our builds. Put on one zero, their energies agreed within 0.13 meV per atom in nine of ten, but about one magnetic run in fifty ended in another state."}}, "run_times": {"relaxation_and_ground_state": ["The learned potential PET-MAD, first guess at the structure, which DFT may not use (15 atoms): 13 s on 4 vCPUs (AMD EPYC).", "r²SCAN+rVV10 single point, 2 runs (15 atoms): 15 s (3×3×3 k-mesh) and 31 s (16 k-points, spin-polarised) on 4 vCPUs (Intel Xeon).", "r²SCAN+rVV10 single point (15 atoms, 128 k-points): 11 s on 16 vCPUs (Intel Xeon).", "r²SCAN+rVV10 relaxation (15 atoms, 16 k-points, 6 steps): 22 s on 4 vCPUs (Intel Xeon).", "r²SCAN+rVV10 relaxation, 2 runs (15 atoms, 5 steps): 10 s (50 k-points) and 17 s (108 k-points) on 16 vCPUs (Intel Xeon).", "r²SCAN+rVV10 single point with band energies, 5 runs (15 atoms, 50 k-points): from 7 s (bands at 15 k-points) to 19 s (bands at 33 k-points) on 16 vCPUs, summing to 55 s.", "r²SCAN+rVV10+SOC single point with band energies, 2 runs (15 atoms, 3×3×3 k-mesh): 15 s (with a search for the band edges over many further k-points) and 22 s (bands at 7 k-points) on 16 vCPUs (Intel Xeon).", "Together these used 40 vCPU-minutes."]}}